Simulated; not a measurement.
{"series": "Loss of tBu from MMe(tBu) as a radical, in the gas", "what_changes": "the central atom, M", "about": "These values are gathered from the members' own records, and the series may have further members that aren't given here. A pair of members is compared in the methods that have both. The methods disagree on it if two put it in opposite orders, each by more than any stated margin, and it's otherwise too close to tell if one is within that margin. Signs are counted likewise. A percentage is null where the mean size is within the margin. Agreement between methods doesn't show that they're right.", "quantities": [{"quantity": "the reaction's enthalpy at 298 K, in kJ/mol", "methods_and_checks": ["Single points, in Gaussian bases, on PBE0-D3(BJ) structures, with shared vibrational and spin–orbit terms. CCSD(T) is in a triple-zeta basis, with MP2's correction to quadruple zeta. A member may never have been made. The check that follows covers only the members that are marked as within it. On 36 measured main-group bond enthalpies (nearly all to H, halogens or alkyls, and none of them to Ga or In), ωB97M-V is off by a mean of 10 kJ/mol (3.1%), and passes the marks that were set beforehand."], "members": [{"member": "ZnMe(tBu)", "note": "Bonds like this one missed the check: ωB97M-V puts the first bonds of ZnEt2, CdMe2 and HgMe2 15 to 26% over their measured values, and CCSD(T) is high too.", "ωB97M-V": 248.1, "PBE0-D3(BJ)": 229.8, "r²SCAN-D4": 222.5, "ωB97M(2)": 259.9, "CCSD(T)": 271.4}, {"member": "SeMe(tBu)", "note": "It's within the check.", "ωB97M-V": 239.4, "PBE0-D3(BJ)": 231.6, "r²SCAN-D4": 218.5, "ωB97M(2)": 254.9, "CCSD(T)": 252.9}, {"member": "TeMe(tBu)", "note": "It's within the check. TeMe has a degenerate ground state, whose spin–orbit lowering (about 22 kJ/mol to first order) is treated only roughly, and may be missed in part or wholly. Every method shares that error.", "ωB97M-V": 191.7, "PBE0-D3(BJ)": 185.6, "r²SCAN-D4": 170.2, "ωB97M(2)": 207.2, "CCSD(T)": 206.9}], "agreement": {"margin": 4.0, "all methods": {"on_each_member's_sign": {"agree": 3, "disagree": 0}, "on_each_pair's_order": {"agree": 2, "disagree": 0, "too_close_to_tell": 1}}, "PBE0-D3(BJ) against ωB97M-V": {"on_each_member's_sign": {"agree": 3, "disagree": 0}, "on_each_pair's_order": {"agree": 2, "disagree": 0, "too_close_to_tell": 1}, "mean_difference": -10.7, "mean_absolute_difference_as_percent_of_the_mean_size": 4.7, "mean_absolute_difference_in_changes_between_members_as_percent_of_their_mean_size": 21.6}, "r²SCAN-D4 against ωB97M-V": {"on_each_member's_sign": {"agree": 3, "disagree": 0}, "on_each_pair's_order": {"agree": 2, "disagree": 0, "too_close_to_tell": 1}, "mean_difference": -22.7, "mean_absolute_difference_as_percent_of_the_mean_size": 10.0, "mean_absolute_difference_in_changes_between_members_as_percent_of_their_mean_size": 8.3}, "ωB97M(2) against ωB97M-V": {"on_each_member's_sign": {"agree": 3, "disagree": 0}, "on_each_pair's_order": {"agree": 3, "disagree": 0}, "mean_difference": 14.3, "mean_absolute_difference_as_percent_of_the_mean_size": 6.3, "mean_absolute_difference_in_changes_between_members_as_percent_of_their_mean_size": 6.6}, "CCSD(T) against ωB97M-V": {"on_each_member's_sign": {"agree": 3, "disagree": 0}, "on_each_pair's_order": {"agree": 3, "disagree": 0}, "mean_difference": 17.3, "mean_absolute_difference_as_percent_of_the_mean_size": 7.7, "mean_absolute_difference_in_changes_between_members_as_percent_of_their_mean_size": 17.4}}}, {"quantity": "the length of the bond that breaks, in Å", "methods_and_checks": ["Relaxed in PBE0-D3(BJ), in the DFT code. On 33 measured gas-phase bond lengths, PBE0-D3(BJ) is off by a mean of 0.009 Å (0.5%), and passes the marks that were set beforehand."], "members": [{"member": "ZnMe(tBu)", "PBE0-D3(BJ)": 1.963}, {"member": "SeMe(tBu)", "PBE0-D3(BJ)": 1.982}, {"member": "TeMe(tBu)", "PBE0-D3(BJ)": 2.185}]}]}